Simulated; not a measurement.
{"formula": "AlZr4N3", "space_group": "P6_3/mmc", "property": "surface energy and work function", "of": {"face": "(1 0 -1 1)", "terminations": ["Al, with Zr at 0.67 Å, Zr at 1.19 Å, N at 1.46 Å, ZrN at 2.25 Å, Al (out of AlZr) at 2.79 Å, N at 3.02 Å, Zr (out of AlZr) at 3.33 Å, Zr at 3.46 Å, Zr (out of ZrN) at 3.80 Å, Zr at 3.97 Å, N at 4.24 Å, N at 4.41 Å, N at 4.58 Å and ZrN at 5.04 Å beneath it as cut", "Zr, with N (out of ZrN) at 1.07 Å, Al (out of AlZr) at 1.60 Å, Zr at 2.14 Å, Zr at 2.27 Å, Zr at 2.79 Å, N at 3.05 Å, N at 3.22 Å, ZrN at 3.85 Å, AlZr at 4.35 Å, N at 4.62 Å and Zr at 4.93 Å beneath it as cut"]}, "method": {"name": "r²SCAN on a slab", "program": "dft", "known_error": "In our r²SCAN tests, work functions were 0.2 eV too low on average and up to 0.7 (37 faces of 16 crystals), and five elements' mean surface energies within 21% of measurement; compounds' are untested."}, "notes": ["The surface stress is rough: in our test on one face of a metal, it went from 0.8 to 1.9 N/m with the mesh and the thickness.", "The cut isn't flat, but goes round some atoms.", "The cut breaks 34.3 Zr–Zr (3.18 to 3.32 Å), 14.7 Zr–N (2.26 to 2.32 Å), 6.1 Al–Zr (2.98 Å) and 4.9 Al–Al (3.24 Å) bonds per nm², for the two new faces together.", "The slab's two sides differ, so its energy and stress are their means, and any pair of numbers is in the order of the terminations.", "The slab is bare and stoichiometric. A learned potential (PET-OMat) chose its cut and starting positions, from which r²SCAN relaxed it, with its middle held. A reconstruction may have been missed, and no other thickness was tried."], "values": {"mean_surface_energy_J_per_m2": 2.0, "work_function_eV": [3.15, 2.99], "mean_tensile_surface_stress_averaged_over_directions_N_per_m": 2.9, "outer_atoms_move_out_from_slab_middle_A": [{"Al": -0.45}, {"Zr": -0.24}]}, "structure": {"cell": {"a": 3.238, "c": 25.047}, "sites": [["Al", "2c", "1/3", "2/3", 0.25], ["Zr", "4e", 0, 0, 0.1572], ["Zr", "4f", "1/3", "2/3", 0.0547], ["N", "2a", 0, 0, 0], ["N", "4f", "1/3", "2/3", 0.6053]], "relaxed_in": "r²SCAN", "starting_structure": "a calculated one from the Open Quantum Materials Database", "slab": {"atoms": 64, "thickness_A": 11.1, "surface_cell": {"a": 3.24, "b": 25.26, "gamma": 86.3}}}, "ground_state": {"method": "r²SCAN", "program": "dft", "energy_above_hull_meV_per_atom": 22, "magnetic_order": "none"}, "run_times": {"this_property": ["The learned potential PET-OMat, first guess at the structure, which DFT may not use (16 atoms): 9 s on 4 vCPUs (AMD EPYC).", "The learned potential PET-OMat, screening and relaxations of candidate slabs, 4 runs: from 30 s (at most 112 atoms, 1 face) to 3.2 min (at most 200 atoms, 4 faces) on 16 vCPUs, summing to 6.6 min.", "r²SCAN relaxation in a fixed cell (64 atoms, 24 k-points, cell with vacuum, 7 steps): 6 s on one H100 GPU.", "r²SCAN single point, 3 runs: from 96 s (16 atoms, 1,224 k-points) to 3.6 min (64 atoms, 51 k-points, cell with vacuum) on 4 vCPUs (Intel Xeon 6975P-C), summing to 8.4 min.", "r²SCAN relaxation in a fixed cell, 2 runs (cell with vacuum): 14 s (16 atoms, 144 k-points, 4 steps) and 3.2 min (64 atoms, 24 k-points, 6 steps) on 16 vCPUs (AMD EPYC).", "r²SCAN single point, 3 runs: from 8 s (16 atoms, 867 k-points) to 3.2 min (64 atoms, 51 k-points, cell with vacuum) on 16 vCPUs (AMD EPYC), summing to 3.5 min.", "Together these used 4.2 vCPU-hours and 6 s of an H100.", "These runs were for 3 cuts of its faces together."]}}